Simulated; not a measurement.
{"formula": "BaSrSi", "space_group": "Pnma", "property": "lattice thermal conductivity", "of": {"temperature_K": 600}, "method": {"name": "the phonons' Boltzmann equation with three-phonon, four-phonon and isotope scattering, and wave-like tunnelling between branches, on forces from r²SCAN", "program": "The DFT code, phono3py 4.13 and FourPhonon 1.3, with our own scripts for the force constants", "known_error": "In our test of r²SCAN near 300 K on 7 crystals with such strongly damped phonons, it was typically a factor of 1.4 from the measured value, and mostly too low."}, "notes": ["Ba and Sr are ordered here on sites with like surroundings, over which a real sample may mix them at random. The conductivity is the ordered model's. Scattering by disorder is left out, so the disordered alloy's may be several times lower, above all where it mixes unlike masses.", "The conductivity is a mean over directions, for the perfect lattice as it is at 0 K, whether or not that survives to this temperature.", "The force constants were fitted to the forces in 118 randomly displaced supercells, with Born charges found by perturbation theory with r²SCAN.", "The strongest bonds set the cubic forces' share, which says little of a loosely held atom.", "The carriers' medians are weighted by the heat that each mode carries, and that of the free path needn't be the product of the other two. These medians follow whichever modes still carry the heat, so more scattering can raise them.", "Branches are counted from the lowest at each wavevector.", "The phonons' mesh has 637 wavevectors, and a listed mode's share of the heat is that of all its equivalent wavevectors together. The modes nearest Γ also stand for the longer waves that the mesh misses, so their shares, and those of the lowest frequencies, depend on the mesh.", "Tunnelling between branches is in the conductivity, and is left out of the shares of the heat and of the medians.", "Wavevectors q are in the reciprocal axes of the conventional cell."], "caution": "Some of these results are doubtful; see the notes after them.", "values": {"conductivity_W_per_m_K": 0.67, "conductivity_by_axis_W_per_m_K": {"a": 0.68, "b": 0.72, "c": 0.62}, "isotopically_pure_conductivity_W_per_m_K": 0.67, "conductivity_in_100_nm_grains_W_per_m_K": 0.58, "conductivity_by_axis_within_one_100_nm_grain_W_per_m_K": {"a": 0.59, "b": 0.61, "c": 0.55}, "frequency_below_which_heat_is_carried_in_100_nm_grains_cm-1": {"50%": 34, "90%": 95}, "percent_of_heat_by_the_lowest_three_branches_in_100_nm_grains": 58, "lattice_thermal_diffusivity_mm2_per_s": 0.59, "isochoric_heat_capacity_MJ_per_m3_K": 1.13, "heat_carriers": {"median_free_path_nm": 8.7, "median_speed_km_per_s": 1.6, "median_lifetime_ps": 4.6, "percent_of_heat_capacity_that_carries_half_the_heat": 1.2}, "frequency_below_which_heat_is_carried_cm-1": {"50%": 29, "90%": 90}, "percent_of_heat_by_frequency_cm-1": {"0 to 20": 31, "20 to 40": 34, "40 to 60": 12, "60 to 80": 9, "80 to 100": 7, "100 to 120": 3, "over 120": 3}, "percent_of_heat_by_branch": {"1": 17, "2": 25, "3": 22, "4": 5, "5": 4, "6": 3, "7 to 36": 24}, "modes_that_carry_the_most_heat": [{"branch": 2, "at": "q = (0, 1/13, 0)", "equivalent_wavevectors": 2, "frequency_cm-1": 10, "speed_km_per_s": 2.1, "lifetime_ps": 66, "percent_of_heat": 2.9}, {"branch": 3, "at": "q = (0, 1/13, 0)", "equivalent_wavevectors": 2, "frequency_cm-1": 16, "speed_km_per_s": 3.3, "lifetime_ps": 27, "percent_of_heat": 2.8}, {"branch": 2, "at": "q = (1/7, 0, 0)", "equivalent_wavevectors": 2, "frequency_cm-1": 12, "speed_km_per_s": 2.0, "lifetime_ps": 45, "percent_of_heat": 2.4}, {"branch": 3, "at": "q = (0, 0, 1/7)", "equivalent_wavevectors": 2, "frequency_cm-1": 16, "speed_km_per_s": 3.3, "lifetime_ps": 22, "percent_of_heat": 2.3}, {"branch": 3, "at": "q = (1/7, 1/13, 1/7)", "equivalent_wavevectors": 8, "frequency_cm-1": 28, "speed_km_per_s": 3.0, "lifetime_ps": 7.3, "percent_of_heat": 2.2}, {"branch": 3, "at": "q = (1/7, 1/13, 0)", "equivalent_wavevectors": 4, "frequency_cm-1": 25, "speed_km_per_s": 3.2, "lifetime_ps": 10.0, "percent_of_heat": 2.0}, {"branch": 3, "at": "q = (0, 1/13, 1/7)", "equivalent_wavevectors": 4, "frequency_cm-1": 20, "speed_km_per_s": 3.0, "lifetime_ps": 12, "percent_of_heat": 1.8}, {"branch": 2, "at": "q = (0, 1/13, 1/7)", "equivalent_wavevectors": 4, "frequency_cm-1": 13, "speed_km_per_s": 1.9, "lifetime_ps": 27, "percent_of_heat": 1.8}], "heat_capacity_weighted_anharmonic_linewidth_percent_of_frequency": 6.6, "cubic_forces_at_classical_thermal_displacements_percent_of_harmonic": 28, "four_phonon_percent_of_heat_carrying_phonons_scattering": 13, "tunnelling_percent_of_conductivity": 24}, "structure": {"cell": {"a": 8.121, "b": 5.326, "c": 10.083}, "sites": [["Ba", "4c", 0.1496, 0.25, 0.0822], ["Sr", "4c", 0.0128, 0.25, 0.6653], ["Si", "4c", 0.2355, 0.25, 0.4001]], "relaxed_in": "r²SCAN", "starting_structure": "a calculated one from the Alexandria database"}, "ground_state": {"method": "r²SCAN", "program": "dft", "energy_above_hull_meV_per_atom": 62, "magnetic_order": "none"}, "notes_on_the_results": {"notes": ["The conductivity would be 12% higher without four-phonon scattering, and unchanged in the relaxation-time approximation.", "Our own correction for the longest sound waves, which phono3py's mesh samples poorly, gives 10% of the conductivity.", "The grains' walls are taken to scatter every phonon. The conductivity in grains includes 0.16 W/(m K) of tunnelling, which was calculated again with the walls' scattering added to the modes' widths. The values by axis within one grain include tunnelling.", "Tunnelling isn't calculated again for the mean values without four-phonon scattering and with one isotope of each element, but is held at 0.16 W/(m K).", "By the fitted force constants, the lowest optical mode at Γ is 42 cm⁻¹, moving the atoms mostly along b, with 56% of its kinetic energy on Sr, 29% on Ba and 15% on Si; and the lowest mode of the waves that double the cell, at q = (0, 0, 1/2), is 22 cm⁻¹, moving the atoms mostly along b, with 45% of its kinetic energy on Ba, 43% on Sr and 12% on Si. Under 40 cm⁻¹ the fit can be off by tens of cm⁻¹, and can hide a weak instability. A mode can be low because its atoms are heavy, so these shares needn't show which atom is held most loosely.", "At 600 K its phonons are strongly damped. Heat then also shifts their frequencies, which is left out, and can change the value by a third or more.", "A separate calculation of its harmonic spectrum, by frozen waves, found no imaginary mode at its own wavevectors.", "The remaining notes are on the crystal's structure and ground state.", "The crystal lies 62 meV per atom above another structure of this formula, one built by analogy with a form of BaCaSi, in space group Pnma too but with its atoms arranged differently.", "At its size, the gap in r²SCAN is typically 20 to 40% too narrow, by our tests, and can be under half the real one."]}, "run_times": {"this_property": ["Drawing of randomly displaced supercells: 1 s on 4 vCPUs (Intel Xeon).", "r²SCAN single point, 120 runs: from 7 s (48 atoms, 3 k-points) to 30 s (60 atoms, 4 k-points) on 16 vCPUs, summing to 29 min.", "r²SCAN single point, 2 runs (36 atoms, 4 k-points): 18 to 19 s each on 4 vCPUs (AMD EPYC).", "r²SCAN DFPT permittivity and Born charges with their ground state (12 atoms, 90 k-points, further k-points of its own for the field's response): 64 s on 16 vCPUs (AMD EPYC).", "phono3py and FourPhonon, phonon Boltzmann transport with three-phonon scattering and randomly sampled four-phonon processes, after a fit of force constants to given forces (12 atoms, 637 three-phonon q-points): 2.9 min on 16 vCPUs (AMD EPYC).", "Together these used 8.7 vCPU-hours."]}}